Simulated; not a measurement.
{"formula": "Pt2RhTe6", "space_group": "C2/m", "property": "optical response and colour of a metal", "method": {"name": "r²SCAN+rVV10", "program": "dft", "known_error": "In our tests on 21 metals, its reflectance near 633 nm missed the measured one by 4 percentage points in the median, but by 19 to 28 in copper, TiN and AuAl₂, and in an earlier test by 38 in VN."}, "notes": ["The spectrum is that of independent particles, without local fields or spin–orbit coupling. The free electrons' damping isn't calculated, but taken as 0.1 eV. The transitions between bands are smeared by 0.1 eV, and their lifetimes, which would smooth peaks and dips, are left out.", "A reflectance is a flat surface's at normal incidence, and the colour is that of its mirror reflection in daylight. They and ε are means over polarisations. The film is free-standing and has that mean ε, and the sunlight is AM1.5G. The sphere is far smaller than the wavelength, and a value for a range is a mean over photon energy.", "Local fields would change ε most for light polarised perpendicular to its layers.", "The lowest plasmon is taken as the first energy at which ε₁ rises through zero with an ε₂ under 2, or under 5 if that zero is sharp. The strongest peak of energy loss can lie far higher. Over 8 eV ε₁ often grazes zero, so the plasmon can be many eV wide, and another zero could have counted. Its energy hasn't been tested against measurement."], "values": {"unscreened_plasma_energy_of_free_electrons_eV": 2.43, "least_unscreened_plasma_energy_over_polarisations_eV": 2.02, "polarisation_of_plasmon_and_onset": "in the direction in which the crystal conducts best", "lowest_plasmon_eV": 18.5, "interband_onset_eV": null, "reflectance_percent": {"450 nm": 47, "550 nm": 48, "633 nm": 47, "650 nm": 47}, "permittivity_at_633_nm": {"ε1": 9.1, "ε2": 19}, "interband_ε2": {"0.5 eV": 20, "0.75 eV": 14, "1 eV": 16, "1.25 eV": 20, "1.5 eV": 17, "2 eV": 19, "3 eV": 13, "5 eV": 8.6}, "colour_CIELAB": {"L*": 75, "a*": -1, "b*": 1, "C*": 2}, "sunlight_absorbed_by_an_opaque_piece_percent": 52, "daylight_through_a_10_nm_film_percent": 24, "width_of_hyperbolic_range_eV": 0.0, "absorption_of_a_small_sphere_in_water_um2_per_um3": {"400 to 700 nm": 14, "700 to 1350 nm": 5.0}, "mean_interband_ε2_from_800_to_2500_nm": 17}, "structure": {"cell": {"a": 12.018, "b": 3.959, "c": 10.987, "beta": 112.85}, "sites": [["Pt", "4i", 0.3338, 0, 0.6667], ["Rh", "2a", 0, 0, 0], ["Te", "4i", -0.0041, 0, 0.7582], ["Te", "4i", 0.3282, 0, 0.4197], ["Te", "4i", 0.3411, 0, 0.914]], "relaxed_in": "r²SCAN+rVV10", "starting_structure": "a calculated one from the Alexandria database"}, "ground_state": {"method": "r²SCAN+rVV10", "program": "dft", "energy_above_hull_meV_per_atom": 56, "magnetic_order": "none"}, "notes_on_the_results": {"notes": ["The free electrons' plasma energy is 2.43 eV (2.8 along b, 2.3 at 45° from c and 2.0 at 22° from a). The plasmon is given for light polarised in the direction in which the crystal conducts best. That polarisation's ε₁ first rises through zero at 0.76 eV, but with an ε₂ of 15 that is too damped to count as a plasmon. The lowest zero that is sharp, or has little loss, is the plasmon at 18.50 eV.", "Up to 8 eV, the mean ε₂ of the transitions between bands has local peaks of 20 at 1.3 eV, 19 at 2.1 eV and 10 at 5.3 eV. For light polarised in the direction in which the crystal conducts best, the ε₂ of the transitions between bands is already over 1 at 0.3 eV, the lowest energy that is looked at, so no onset is given. A clear window, in which it stays under 1 just above the plasmon, is looked for only where the plasmon lies under 5 eV.", "At 633 nm, by axis, ε is 4.1 + 11i at 13° from a, 9.9 + 21i at 35° from c and 13 + 23i along b. Depending on the polarisation, the reflectance runs from 40 to 51%, a contrast of 12 points by the unrounded values.", "Between 0.5 and 5 eV, a small sphere of it in water absorbs with its most prominent peak at 4.16 eV, where its cross-section for each volume is 50 μm² per μm³ and ε is −0.61 + 5.8i for the polarisation that absorbs most. The sphere's plasmon needs ε₁ near −3.5 and a small ε₂.", "From 2.57 eV to 4.29 eV, ε₁ is negative for one polarisation and positive for another, and that is the widest of several such stretches. But to count as hyperbolic it has to be larger in size than ε₂ in both, and no such range is 0.05 eV wide. Within that stretch it comes nearest at 3.72 eV, where ε is −3.3 + 8.2i along b and 2.7 + 6.2i at 9° from a.", "The remaining notes are on the crystal's structure and ground state.", "The crystal lies 56 meV per atom above another structure of this formula, one built by analogy with a form of Ni₂RhTe₆, in space group P-31m.", "Spin–orbit coupling takes the ground state's density of states at the Fermi level from 0.35 to 0.25 per eV per atom."]}, "run_times": {"this_property": ["r²SCAN+rVV10 single point with independent-particle optics (9 atoms, 288 k-points, 144-point k-mesh for the optics, 157 bands, k·p interpolation between the k-points): 70 s on 16 vCPUs (Intel Xeon)."]}}